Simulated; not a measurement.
{"formula": "EuAl3(BO3)4", "space_group": "C2", "property": "infrared spectrum", "method": {"name": "r²SCAN, from the harmonic vibrations at Γ and the Born charges, with those charges from Berry phases, and with the electronic permittivity in HSE06", "program": "dft", "known_error": "In our tests of r²SCAN on 200 measured infrared and Raman lines of 41 crystals, half of the frequencies were within 1.6% and nine in ten within 7%, soft ones worst, but no intensity was compared with a measurement; none of those tests was on a magnet."}, "notes": ["In our tests HSE06's electronic permittivity was 5% below the measured one in MnO, but 20 and 51% above it in two compounds of Eu.", "By symmetry, the optical modes are 26A + 31B, seen in both Raman and infrared spectra.", "Only a few kinds of bond are examined in naming a mode's motion, so it may also stretch others.", "The lines are at their harmonic, transverse frequencies. Stability away from Γ wasn't calculated. Intensities are areas, averaged over directions and for a mole of the formula as it's written. A relative one has the largest as 100. Brackets give the direction of the field that is absorbed. Only the main shares of the kinetic energy are given.", "The remaining notes are on the crystal's structure and ground state.", "r²SCAN puts Eu's filled 4f levels too high, which narrows the gap of a compound of divalent Eu or closes it, and its volume can be 5% too small. It also binds trivalent Eu too weakly, by about 0.6 eV for each Eu atom beyond its usual error, in our test against measurement.", "Beside the open 4f shell of trivalent Ce, Eu or Yb, the gap in r²SCAN usually opens at the 4f levels, and was 4 to 8 times too narrow in our tests on five oxides.", "r²SCAN can choose the wrong magnetic order, or give one to a crystal that really has none."], "caution": "Some of these results are doubtful; see the notes after them.", "structure": {"cell": {"a": 7.308, "b": 9.226, "c": 5.925, "beta": 114.28}, "sites": [["Eu", "2a", 0, 0, 0], ["Al", "2a", 0, 0.5759, 0], ["Al", "4c", 0.2191, 0.2378, 0.5493], ["B", "2b", 0, 0.519, 0.5], ["B", "2b", 0, 0.9587, 0.5], ["B", "4c", 0.2175, 0.2945, 0.0569], ["O", "2b", 0, 0.1084, 0.5], ["O", "2b", 0, 0.3689, 0.5], ["O", "4c", 0.074, 0.5931, 0.3518], ["O", "4c", 0.1031, 0.8898, 0.3863], ["O", "4c", 0.1703, 0.2135, 0.2174], ["O", "4c", 0.1985, 0.442, 0.0362], ["O", "4c", 0.2, 0.728, 0.0897]], "relaxed_in": "r²SCAN", "starting_structure": "a calculated one from the Materials Project"}, "values": {"infrared_active_lines": 57, "strongest_line_cm-1": 1233, "its_intensity_km_per_mol": 2584, "total_intensity_km_per_mol": 18484, "highest_polar_longitudinal_frequency_cm-1": 1485, "lines": [{"frequency_cm-1": 77, "symmetry": "B (⊥ b)", "relative_intensity": 4, "raman_active": true, "kinetic_energy": "Eu 47%, O 40%"}, {"frequency_cm-1": 92, "symmetry": "A (∥ b)", "relative_intensity": 6, "raman_active": true, "kinetic_energy": "Eu 58%, O 28%"}, {"frequency_cm-1": 105, "symmetry": "B (⊥ b)", "relative_intensity": 3, "raman_active": true, "kinetic_energy": "Eu 54%, O 31%"}, {"frequency_cm-1": 208, "symmetry": "B (⊥ b)", "relative_intensity": 0, "raman_active": true, "kinetic_energy": "O 76%"}, {"frequency_cm-1": 221, "symmetry": "B (⊥ b)", "relative_intensity": 0, "raman_active": true, "kinetic_energy": "O 88%", "motion": "turns BO₃ groups"}, {"frequency_cm-1": 224, "symmetry": "A (∥ b)", "relative_intensity": 0, "raman_active": true, "kinetic_energy": "O 74%", "motion": "shifts BO₃ groups"}, {"frequency_cm-1": 247, "symmetry": "B (⊥ b)", "relative_intensity": 0, "raman_active": true, "kinetic_energy": "O 79%"}, {"frequency_cm-1": 253, "symmetry": "A (∥ b)", "relative_intensity": 0, "raman_active": true, "kinetic_energy": "O 67%, Al 20%", "motion": "shifts BO₃ groups"}, {"frequency_cm-1": 254, "symmetry": "B (⊥ b)", "relative_intensity": 0, "raman_active": true, "kinetic_energy": "O 76%"}, {"frequency_cm-1": 262, "symmetry": "A (∥ b)", "relative_intensity": 0, "raman_active": true, "kinetic_energy": "O 67%, Al 22%"}, {"frequency_cm-1": 285, "symmetry": "B (⊥ b)", "relative_intensity": 9, "raman_active": true, "kinetic_energy": "O 52%, Al 36%"}, {"frequency_cm-1": 293, "symmetry": "B (⊥ b)", "relative_intensity": 4, "raman_active": true, "kinetic_energy": "O 60%, Al 29%"}, {"frequency_cm-1": 300, "symmetry": "A (∥ b)", "relative_intensity": 0, "raman_active": true, "kinetic_energy": "O 68%, Al 21%"}, {"frequency_cm-1": 322, "symmetry": "B (⊥ b)", "relative_intensity": 1, "raman_active": true, "kinetic_energy": "O 75%, Al 17%"}, {"frequency_cm-1": 328, "symmetry": "B (⊥ b)", "relative_intensity": 5, "raman_active": true, "kinetic_energy": "O 77%, Al 17%"}, {"frequency_cm-1": 341, "symmetry": "A (∥ b)", "relative_intensity": 9, "raman_active": true, "kinetic_energy": "O 83%", "motion": "turns BO₃ groups"}, {"frequency_cm-1": 367, "symmetry": "A (∥ b)", "relative_intensity": 8, "raman_active": true, "kinetic_energy": "O 69%, Al 27%", "motion": "turns BO₃ groups"}, {"frequency_cm-1": 373, "symmetry": "B (⊥ b)", "relative_intensity": 10, "raman_active": true, "kinetic_energy": "O 62%, Al 34%"}, {"frequency_cm-1": 378, "symmetry": "B (⊥ b)", "relative_intensity": 24, "raman_active": true, "kinetic_energy": "O 48%, Al 40%"}, {"frequency_cm-1": 380, "symmetry": "A (∥ b)", "relative_intensity": 2, "raman_active": true, "kinetic_energy": "O 65%, Al 32%"}, {"frequency_cm-1": 397, "symmetry": "A (∥ b)", "relative_intensity": 1, "raman_active": true, "kinetic_energy": "O 57%, Al 32%"}, {"frequency_cm-1": 401, "symmetry": "B (⊥ b)", "relative_intensity": 10, "raman_active": true, "kinetic_energy": "O 66%, Al 20%"}, {"frequency_cm-1": 411, "symmetry": "B (⊥ b)", "relative_intensity": 0, "raman_active": true, "kinetic_energy": "O 78%"}, {"frequency_cm-1": 423, "symmetry": "A (∥ b)", "relative_intensity": 2, "raman_active": true, "kinetic_energy": "O 81%"}, {"frequency_cm-1": 444, "symmetry": "B (⊥ b)", "relative_intensity": 15, "raman_active": true, "kinetic_energy": "O 63%, Al 24%", "motion": "stretches Al–O"}, {"frequency_cm-1": 460, "symmetry": "A (∥ b)", "relative_intensity": 0, "raman_active": true, "kinetic_energy": "O 50%, Al 38%", "motion": "stretches Al–O"}, {"frequency_cm-1": 464, "symmetry": "B (⊥ b)", "relative_intensity": 4, "raman_active": true, "kinetic_energy": "O 59%, Al 25%, B 16%", "motion": "stretches Al–O"}, {"frequency_cm-1": 472, "symmetry": "B (⊥ b)", "relative_intensity": 46, "raman_active": true, "kinetic_energy": "O 52%, Al 43%", "motion": "stretches Al–O"}, {"frequency_cm-1": 489, "symmetry": "A (∥ b)", "relative_intensity": 51, "raman_active": true, "kinetic_energy": "O 52%, Al 44%", "motion": "stretches Al–O"}, {"frequency_cm-1": 501, "symmetry": "B (⊥ b)", "relative_intensity": 23, "raman_active": true, "kinetic_energy": "O 46%, Al 43%", "motion": "stretches Al–O"}, {"frequency_cm-1": 522, "symmetry": "B (⊥ b)", "relative_intensity": 4, "raman_active": true, "kinetic_energy": "O 55%, Al 42%", "motion": "stretches Al–O"}, {"frequency_cm-1": 531, "symmetry": "A (∥ b)", "relative_intensity": 19, "raman_active": true, "kinetic_energy": "O 59%, Al 39%", "motion": "stretches Al–O"}, {"frequency_cm-1": 555, "symmetry": "A (∥ b)", "relative_intensity": 1, "raman_active": true, "kinetic_energy": "O 62%, Al 34%", "motion": "stretches Al–O"}, {"frequency_cm-1": 600, "symmetry": "B (⊥ b)", "relative_intensity": 0, "raman_active": true, "kinetic_energy": "O 81%", "motion": "bends BO₃ groups"}, {"frequency_cm-1": 611, "symmetry": "A (∥ b)", "relative_intensity": 2, "raman_active": true, "kinetic_energy": "O 80%", "motion": "bends BO₃ groups"}, {"frequency_cm-1": 655, "symmetry": "A (∥ b)", "relative_intensity": 0, "raman_active": true, "kinetic_energy": "O 86%", "motion": "bends BO₃ groups"}, {"frequency_cm-1": 659, "symmetry": "B (⊥ b)", "relative_intensity": 2, "raman_active": true, "kinetic_energy": "O 72%, B 22%", "motion": "bends BO₃ groups"}, {"frequency_cm-1": 670, "symmetry": "A (∥ b)", "relative_intensity": 0, "raman_active": true, "kinetic_energy": "O 78%, B 19%", "motion": "bends BO₃ groups"}, {"frequency_cm-1": 670, "symmetry": "B (⊥ b)", "relative_intensity": 1, "raman_active": true, "kinetic_energy": "O 81%, B 16%", "motion": "bends BO₃ groups"}, {"frequency_cm-1": 680, "symmetry": "B (⊥ b)", "relative_intensity": 53, "raman_active": true, "kinetic_energy": "B 60%, O 38%", "motion": "bends BO₃ groups"}, {"frequency_cm-1": 694, "symmetry": "A (∥ b)", "relative_intensity": 2, "raman_active": true, "kinetic_energy": "O 77%, B 19%", "motion": "bends BO₃ groups"}, {"frequency_cm-1": 706, "symmetry": "B (⊥ b)", "relative_intensity": 3, "raman_active": true, "kinetic_energy": "O 73%, B 24%", "motion": "bends BO₃ groups"}, {"frequency_cm-1": 752, "symmetry": "B (⊥ b)", "relative_intensity": 8, "raman_active": true, "kinetic_energy": "B 50%, O 48%", "motion": "bends BO₃ groups"}, {"frequency_cm-1": 755, "symmetry": "A (∥ b)", "relative_intensity": 4, "raman_active": true, "kinetic_energy": "B 51%, O 47%", "motion": "bends BO₃ groups"}, {"frequency_cm-1": 772, "symmetry": "B (⊥ b)", "relative_intensity": 14, "raman_active": true, "kinetic_energy": "B 67%, O 32%", "motion": "bends BO₃ groups"}, {"frequency_cm-1": 955, "symmetry": "A (∥ b)", "relative_intensity": 0, "raman_active": true, "kinetic_energy": "O 99%", "motion": "stretches B–O symmetrically"}, {"frequency_cm-1": 979, "symmetry": "B (⊥ b)", "relative_intensity": 0, "raman_active": true, "kinetic_energy": "O 98%", "motion": "stretches B–O symmetrically"}, {"frequency_cm-1": 994, "symmetry": "A (∥ b)", "relative_intensity": 3, "raman_active": true, "kinetic_energy": "O 98%", "motion": "stretches B–O symmetrically"}, {"frequency_cm-1": 1028, "symmetry": "A (∥ b)", "relative_intensity": 0, "raman_active": true, "kinetic_energy": "O 99%", "motion": "stretches B–O symmetrically"}, {"frequency_cm-1": 1233, "symmetry": "B (⊥ b)", "relative_intensity": 100, "raman_active": true, "kinetic_energy": "B 73%, O 26%", "motion": "stretches B–O antisymmetrically"}, {"frequency_cm-1": 1240, "symmetry": "A (∥ b)", "relative_intensity": 91, "raman_active": true, "kinetic_energy": "B 72%, O 27%", "motion": "stretches B–O antisymmetrically"}, {"frequency_cm-1": 1257, "symmetry": "A (∥ b)", "relative_intensity": 1, "raman_active": true, "kinetic_energy": "B 70%, O 29%", "motion": "stretches B–O antisymmetrically"}, {"frequency_cm-1": 1262, "symmetry": "B (⊥ b)", "relative_intensity": 0, "raman_active": true, "kinetic_energy": "B 67%, O 32%", "motion": "stretches B–O antisymmetrically"}, {"frequency_cm-1": 1297, "symmetry": "A (∥ b)", "relative_intensity": 23, "raman_active": true, "kinetic_energy": "B 69%, O 30%", "motion": "stretches B–O antisymmetrically"}, {"frequency_cm-1": 1337, "symmetry": "B (⊥ b)", "relative_intensity": 23, "raman_active": true, "kinetic_energy": "B 72%, O 27%", "motion": "stretches B–O antisymmetrically"}, {"frequency_cm-1": 1348, "symmetry": "A (∥ b)", "relative_intensity": 58, "raman_active": true, "kinetic_energy": "B 72%, O 28%", "motion": "stretches B–O antisymmetrically"}, {"frequency_cm-1": 1373, "symmetry": "B (⊥ b)", "relative_intensity": 59, "raman_active": true, "kinetic_energy": "B 72%, O 28%", "motion": "stretches B–O antisymmetrically"}]}, "ground_state": {"method": "r²SCAN", "program": "dft", "energy_above_hull_meV_per_atom": 0, "magnetic_order": "ferromagnetic", "kind_of_order_is_decided_in_this_method": false}, "notes_on_the_results": {"notes": ["The second strongest line, at 1240 cm⁻¹, is 91% as strong as the strongest, so a small error could make them change places.", "The Born charges, as means over directions and each element's atoms, are 4.01 for Eu, 3.24 for Al, 2.24 for B and −1.89 for O. A line's dipole needn't follow from the mean Born charges, since their principal values run from 1.12 to 3.21 for B and from −2.83 to −1.13 for O.", "The remaining notes are on the crystal's structure and ground state.", "The crystal's relaxation began in space group R32 with 20 atoms in the primitive cell, and didn't keep that symmetry.", "Its Eu has a moment of about 6 μB, which marks it as trivalent, or nearly so. The real trivalent ion has no moment in its ground state, since its orbital moment, which is left out here, cancels its spin. r²SCAN also puts its one empty majority-spin 4f level at or just above the Fermi level, which closes any real gap or makes it far too narrow.", "The magnetic order is undecided, since the lowest states are too close to rank with confidence."]}, "run_times": {"this_property": ["r²SCAN finite-difference Γ-point phonons with their ground state (20 atoms, 245 k-points, spin-polarised): 42 min on 16 vCPUs (Intel Xeon).", "r²SCAN single point with Berry-phase polarisation, 67 runs (20 atoms, 7×7×7 k-mesh, spin-polarised): 15 s to 1.9 min each on 16 vCPUs, summing to 56 min.", "HSE06 single point (20 atoms, 45 k-points, spin-polarised): 64 s on 16 vCPUs (Intel Xeon).", "HSE06 DFPT permittivity and Born charges with their ground state (20 atoms, 45 k-points, further k-points of its own for the field's response, spin-polarised): 5.5 min on 32 vCPUs (Intel Xeon).", "Together these used 29 vCPU-hours."]}}